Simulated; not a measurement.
{"formula": "YbNiCu4", "space_group": "F-43m", "property": "plasma frequency and Fermi velocity", "method": {"name": "r²SCAN", "program": "The DFT code and BoltzTraP2 26.3.1", "known_error": "In our tests on 28 metals, its plasma frequencies missed the measured ones by 13% in the median and were mostly too high, most of all in the magnets Fe and FeSn, at 1.7 and 2.6 times the measured."}, "notes": ["BoltzTraP2 interpolated the bands from 1330 irreducible k-points. The sums over the Fermi surface are at 300 K, without spin–orbit coupling. The plasma frequency is Drude's, unscreened. All electrons are taken to have one mean free path λ, which isn't calculated. Correlations that make electrons heavier are left out.", "The remaining notes are on the crystal's structure and ground state.", "A real form can lie above another if it is made at high pressure or temperature. DFT can also misrank two forms, as r²SCAN puts rutile above anatase, and hcp Co above bcc.", "r²SCAN binds trivalent Yb too weakly, by about 0.6 eV for each Yb atom beyond its usual error, and divalent YbCl₂ by 0.4, in our tests against measurement. It also puts Yb's filled 4f levels too high, which narrows the gap of a compound of divalent Yb or closes it."], "caution": "The crystal's structure or ground state is in some doubt; see the notes after the results.", "values": {"plasma_frequency_eV": 3.7, "rms_fermi_velocity_1e5_m_per_s": 3.58, "resistivity_times_mean_free_path_1e-16_ohm_m2": 13.5}, "structure": {"cell": {"a": 6.901}, "sites": [["Yb", "4a", 0, 0, 0], ["Ni", "4c", 0.25, 0.25, 0.25], ["Cu", "16e", 0.6239, 0.6239, 0.6239]], "relaxed_in": "r²SCAN", "starting_structure": "a calculated one from the Materials Project"}, "ground_state": {"method": "r²SCAN", "program": "dft", "energy_above_hull_meV_per_atom": 108, "magnetic_order": "none"}, "notes_on_the_results": {"notes": ["On their own k-mesh, these sums have 0.56 states per eV and atom at the Fermi level.", "The remaining notes are on the crystal's structure and ground state.", "Another structure of this formula, one built by analogy with a form of HoNiCu₄, in space group P-6m2, lies 108 meV per atom below the crystal.", "Spin–orbit coupling takes the ground state's density of states at the Fermi level from 0.58 to 1.12 per eV per atom. So large a change may come from a sharp peak, and is then unreliable."]}, "run_times": {"this_property": ["r²SCAN single point with band energies, 7 runs (6 atoms, 8×8×8 k-mesh): from 19 s (bands at 45 k-points) to 47 s (bands at 320 k-points) on 4 vCPUs (AMD EPYC), summing to 4.2 min.", "r²SCAN single point with band energies, 3 runs (6 atoms, 8×8×8 k-mesh): from 20 s (bands at 560 k-points) to 27 s (bands at 665 k-points) on 16 vCPUs (AMD EPYC), summing to 72 s.", "BoltzTraP2, band interpolation and Boltzmann transport, 5 runs (6 atoms, 10 bands): from 10 s (45 irreducible k-points) to 39 s (1,330 irreducible k-points) on 4 vCPUs (AMD EPYC), summing to 1.9 min.", "Together these used 44 vCPU-minutes."]}}